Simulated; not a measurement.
{"title": "A matched pair for the selective deposition of Ru: Ru(EtCp)₂, with aniline as the inhibitor, on oxidised Mo and on SiOCH", "precursor": "Ru(EtCp)₂ [bis(ethylcyclopentadienyl)ruthenium]", "inhibitor": "aniline", "co-reactant": "H₂ [hydrogen]", "series": ["Selective deposition: Ru(EtCp)₂ [bis(ethylcyclopentadienyl)ruthenium], after aniline, on two surfaces. The first is each member in turn, and the second is methylated amorphous SiO₂ (a model of SiOCH), with 2.8 Si–CH₃ and 1.4 OH per nm²", "Selective deposition: Ru(EtCp)₂ [bis(ethylcyclopentadienyl)ruthenium], after each inhibitor, on two surfaces. The first is amorphous MoO₃ with 4.1 OH per nm² (a model of molybdenum's native oxide), and the second is methylated amorphous SiO₂ (a model of SiOCH), with 2.8 Si–CH₃ and 1.4 OH per nm²"], "method": "Plane-wave PAW DFT, on periodic slabs. Learned potentials quenched any glass and proposed the poses and paths, and r²SCAN+rVV10 refined the lowest, so it gives the structures, bond lengths and charges. The other functionals' energies are single points on those structures, with hybrids only where the slab has a gap. A lower pose or path may exist, and only a few sorts of first reaction were searched. On a layer those were up to three sorts at what is left of the surface, and one attack on the inhibitor.", "known_errors": "Such calculations failed our test of whether they predict a measured selectivity. A kinetic rule, which we fixed beforehand, turned their energies into a call of growth on one surface, on the other, or with no selectivity. It was right for 22 of 50 published cases (44%), where always saying “no selectivity” is right for 25. Of the 25 selective cases it got 6 and had 3 backwards, and it called 9 of the other 25 selective. Where all the functionals agreed it was right for 19 of 38. On 24 further cases it got 11, as does that same guess. This tests the slabs, the energies and that rule together, and says nothing of any one energy's accuracy. The simpler comparisons of rates that are given here weren't tested themselves, and neither they nor the methods' agreement should be read as a forecast of whether or where a film grows. Each surface is one small, ideal patch, which is taken to stay as it is. A rate is that of the most reactive site that was found, however scarce, so a face with few such sites can seem as reactive as one with many. Steps, grain boundaries, dirt, later reactions, the precursor's decomposition in the gas and the growth of nuclei are left out, so a ratio of first steps' rates isn't a film's selectivity. This method's transition states missed our check against measurements: r²SCAN+rVV10 put 18 of 19, mostly of small molecules on silicon and metals, lower against the gas than experiments do, and was off by 0.38 eV on average (76% of their mean size, or 3.7 decades in a rate at 250 °C), and rev-vdW-DF2 by 0.30 eV (59%). A second check judged r²SCAN+rVV10's mean errors by pass marks that we fixed beforehand. Its measurements are mostly of small molecules, and its desorptions mostly of weakly bound ones, near 200 K. The 55 free-energy barriers to desorption from metals were 22% off, mostly too high, which passes, but is no better than guessing one value for all (rev-vdW-DF2 was 30% off, mostly too low, and misses). Without Au and Ag r²SCAN+rVV10's error is 32%, which would miss. The 31 on bare oxides and graphite were 18% off, which passes (rev-vdW-DF2 was 29% off, and misses). The 20 prefactors of desorption were 1.5 decades off, mostly too high, which only just passes, but is no better than guessing one value for all. The 16 free-energy barriers to a first reaction on metals were 26% off, mostly too low, which misses (rev-vdW-DF2 was 26% off, mostly too low, and misses). The 14 free-energy barriers to a layer's decomposition on metals were 51% off, mostly too high, which misses, and is no better than guessing one value for all (rev-vdW-DF2 was 50% off, and misses). The worst was four times too high, in a perfect layer that left its fragments no free site, and 3 more layers gave no value. The 10 chances that a precursor reacts at a collision were 4.2 decades off, too high in 8, which misses, and is no better than guessing one value for all (rev-vdW-DF2 was 4.0 decades off, too high in 8, and misses). About half of those references are our estimates from the dose that saturates a face, whereas the calculation is for its best site. The 12 chances that H₂ or CH₄ reacts at a collision with a metal were 1.6 decades off, too high in 12, which passes (rev-vdW-DF2 was 1.0 decades off, too high in 10, and passes). The 43 full layers' densities were 27% off, which misses. On metals the outcome was right for 42 of 43 molecules that react on heating, and 18 of 27 that leave whole, which misses. Another 5 of its slowest cases hadn't ended. No rate was checked for a precursor of Mo, Ru or Hf, on a native oxide, or for any precursor on a layer. The SiOCH slab may not be in its lowest form. ", "definitions": "Energies are electronic ones, in eV, with no zero-point term. A binding energy, a top and a reaction energy count from the surface and the molecule apart, and are negative where they lie lower. A reaction's top is its highest saddle, or what stands in for one, and its products may lie higher still. Its barrier is that top above the whole molecule's bound state, as it's given. No barrier was searched between that state and the gas or a path's start, so the desorption barrier is taken as the binding's size. A reaction's values are those of the site where its path was followed, and its product may lie lower at another. A table of the fastest reaction's rates takes each method's own fastest at each temperature. But on a layer each reaction's way in from the gas was followed too, and gives the top where it's the harder step. A layer's loss counts from the intact layer, with any co-reactant apart. It's that of one of the better-held molecules, so a weaker one may go sooner, and the last ones later. A method that has no value for it is given r²SCAN+rVV10's in the fates. Those and the uptakes are a freshly dosed layer's, before any co-reactant. A star marks what is bound to the surface, and ·H a molecule or ligand that has taken up a hydrogen.", "rates": {"about": "Rates are by transition-state theory, from each named method's energies on r²SCAN+rVV10's structures, with a value for each temperature. The spread is the range of the methods' logarithms. rev-vdW-DF2 and optB88-vdW are close kin, so their agreement shows little. Gases are ideal, with their translation, rigid rotation, symmetry number and spin. Calculated vibrations are r²SCAN+rVV10's harmonic ones, of the whole molecule and of the surface's light atoms that it engages. A small imaginary one counts as real, and any under 50 cm⁻¹ is raised to that. Estimated vibrations come from a rule of ours, which turns a gas's rigid motions into soft vibrations and is fitted to calculated ones, so their prefactors are only typical ones. On 919 calculated states, most of them outside that fit, it misses the free energy's thermal part by 12% on average (about 13-fold in a rate at 280 °C), and by far more with bulky ligands, so it's shifted to match a like calculated state where there is one. For a bulky precursor that is bonded or reacting on an insulator's layer, that shift instead comes from fits of ours to how tightly its structure is held, made on about 4,000 calculated states. With each face left out in turn, they miss those states' thermal part by 5% on average (about threefold in a rate at 250 °C). They're less sure in the most crowded states, and at a top that is no saddle. Every site is taken to cover 0.2 nm², to match the calculated one, to ignore its neighbours and to trap each molecule that strikes it while it's empty. Desorption follows from that by detailed balance. “At once” marks a constant over kT/h, about 10¹³ s⁻¹, where this theory fails and no spread is given. A reaction's rate is how fast an unreacted site is converted for good, if that were its only reaction. A product can fall back until its by-product leaves, or until a further step uses it up, which is assumed to take a second. Only the time that a site spends unreacted is counted, so a rate can exceed that step's. A reaction with no barrier, whose product lies below the bound molecule, is taken straight from the gas, with no wait as that molecule, so its rate is an upper limit. A layer's group that leaves as a molecule counts as lost only once it's in the gas. The rate includes the wait for a molecule, so it can't exceed the collisions, and methods that all reach that limit may still differ on the barrier. Tunnelling, other conformers and a weakly bound molecule's free gliding are left out, so the spread isn't the whole error. These are single steps on an ideal face, and not rates of growth.", "celsius": [150, 250, 350], "pressures_Pa": {"precursor": 10, "inhibitor": 100, "co-reactant": 100}}, "surfaces": {"oxidised Mo": {"is": "amorphous MoO₃ with 4.1 OH per nm² (a model of molybdenum's native oxide)", "note": "This is one patch of 1.5 nm² of one glass, whose sites differ from each other and from other patches'. It has a hollow about 5 Å deep. All of its Mo is Mo(VI), where a real native oxide has lower oxides and the metal beneath it, which can take or give electrons.", "slab's_band_edges_from_the_vacuum_eV": {"r²SCAN+rVV10": {"highest_filled": -8.36, "lowest_empty": -6.07}, "HSE06-D3(BJ)": {"highest_filled": -9.15, "lowest_empty": -5.84}}}, "SiOCH": {"is": "methylated amorphous SiO₂ (a model of SiOCH), with 2.8 Si–CH₃ and 1.4 OH per nm²", "note": "This is one patch of 1.5 nm² of one glass, whose sites differ from each other and from other patches'. It has strained small rings, and hollows about 5 Å deep. Its methyls are all on top, where a real low-k film also has them inside, and often pores.", "slab's_band_edges_from_the_vacuum_eV": {"r²SCAN+rVV10": {"highest_filled": -7.73, "lowest_empty": -1.43}, "HSE06-D3(BJ)": {"highest_filled": -8.57, "lowest_empty": -1.24}}}}, "precursor_on_the_clean_surfaces": {"oxidised Mo": {"cell": "1.46 nm², 105 atoms before the gas, 1×1 k-points and 540 eV", "doubts": ["Some of these results are doubtful; see the notes after them."], "whole_molecule": {"held_by": "its charge, as an ion, with no bond or hydrogen bond, going by distances", "shortest_distances_Å": {"its H to the face's Mo": 3.08}, "bader_charge_of_the_bound_molecule_e": 0.97, "binding_energy_eV": {"r²SCAN+rVV10": -1.49, "rev-vdW-DF2": -1.18, "optB88-vdW": -1.64, "HSE06-D3(BJ)": -1.62, "spread": "0.46 eV (31%)"}, "vibrations": "calculated", "desorption": {"log10_prefactor_per_second_at_250_C": 16.7, "log10_rate_constant_per_second": {"r²SCAN+rVV10": [0.5, 3.7, 5.7], "rev-vdW-DF2": [4.2, 6.6, 8.2], "optB88-vdW": [-1.2, 2.2, 4.5], "HSE06-D3(BJ)": [-1.1, 2.4, 4.6], "spread": [5.4, 4.4, 3.7]}}}, "fastest_reaction_by_r²SCAN+rVV10_at_250_C": {"equation": "O–H* + Ru(EtCp)₂ → O–Ru(EtCp)* + EtCpH", "sort": "exchange of its EtCp with the face's O–H", "lengths_at_its_top_Å": {"O–H, parting": 2.06, "H–C, forming": 1.11, "Ru–O, forming": 2.85}, "reaction_energy_with_the_by_product_in_the_gas_eV": {"r²SCAN+rVV10": 0.47, "rev-vdW-DF2": 0.59, "optB88-vdW": 0.31, "HSE06-D3(BJ)": 0.58, "spread": "0.28 eV (60%)"}, "desorption_barrier_of_the_by_product_eV": {"r²SCAN+rVV10": 1.32, "rev-vdW-DF2": 1.26, "optB88-vdW": 1.45, "HSE06-D3(BJ)": 1.18, "spread": "0.27 eV (20%)"}, "vibrations": "calculated", "log10_prefactor_per_second_at_250_C": 11.7}, "note_on_the_rates": "They take the molecule to wait as the bound ion, whose coverage isn't known. An empty site's rate, which is an upper limit, has a log10 of -0.9 at 250 °C in r²SCAN+rVV10.", "other_reactions": [{"equation": "Ru(EtCp)₂ → C₁₄H₁₇Ru* + H*, by C–H scission", "doubts": ["Some of these results are doubtful; see the notes after them."], "r²SCAN+rVV10": {"reaction_energy_eV": -1.27}, "notes_on_the_results": {"doubts": ["Another proposed path, which might be lower, came to nothing in DFT."]}}], "notes_on_the_results": {"doubts": ["In r²SCAN+rVV10 both the bound molecule and the face have gained spin, so an electron has probably moved between them, and the binding includes that.", "The bound molecule is an ion, with a Bader charge of +1.0 e and no bond to the face.", "D3's coefficients for Mo switch near these structures, by a step of about 0.18 eV for each such atom, so HSE06-D3(BJ)'s values are less sure.", "The program warned of the electronic state or energy of the bound molecule (changed order)."]}}, "SiOCH": {"cell": "1.45 nm², 109 atoms before the gas, 1×1 k-points and 540 eV", "whole_molecule": {"held_by": "no bond or hydrogen bond, going by distances", "shortest_distances_Å": {"its C to the face's H": 2.1}, "bader_charge_of_the_bound_molecule_e": 0.03, "binding_energy_eV": {"r²SCAN+rVV10": -0.84, "rev-vdW-DF2": -0.77, "optB88-vdW": -1.1, "HSE06-D3(BJ)": -0.97, "ωB97M-V": -0.9, "spread": "0.33 eV (39%)"}, "vibrations": "calculated", "desorption": {"log10_prefactor_per_second_at_250_C": 17.3, "log10_rate_constant_per_second": {"r²SCAN+rVV10": [8.6, 10.3, 11.4], "rev-vdW-DF2": [9.3, 10.9, 11.9], "optB88-vdW": [5.5, 7.8, 9.3], "HSE06-D3(BJ)": [7.0, 9.0, 10.3], "ωB97M-V": [7.8, 9.6, 10.8], "spread": [3.8, 3.1, 2.6]}}}, "fastest_reaction_by_r²SCAN+rVV10_at_250_C": {"equation": "O–H* + Ru(EtCp)₂ → O–Ru(EtCp)* + EtCpH", "doubts": ["Some of these results are doubtful; see the notes after them."], "sort": "exchange of its EtCp with the face's O–H", "lengths_at_its_top_Å": {"O–H, parting": 1.24, "H–C, forming": 1.35, "Ru–O, forming": 2.17}, "reaction_energy_with_the_by_product_in_the_gas_eV": {"r²SCAN+rVV10": 1.98, "rev-vdW-DF2": 1.89, "optB88-vdW": 1.57, "HSE06-D3(BJ)": 1.96, "ωB97M-V": 2.02, "spread": "0.45 eV (23%)"}, "desorption_barrier_of_the_by_product_eV": {"r²SCAN+rVV10": 1.73, "rev-vdW-DF2": 1.62, "optB88-vdW": 1.71, "HSE06-D3(BJ)": 1.57, "ωB97M-V": 1.57, "spread": "0.16 eV (9%)"}, "vibrations": "calculated", "log10_prefactor_per_second_at_250_C": 12.2, "notes_on_the_results": {"doubts": ["A stretch of its way has no located saddle, and a higher one may lie there."]}}}}, "inhibitor_on_the_clean_surfaces": {"oxidised Mo": {"cell": "1.46 nm², 105 atoms before the gas, 1×1 k-points and 540 eV", "doubts": ["Some of these results are doubtful; see the notes after them."], "whole_molecule": {"held_by": "its charge, as an ion, with 3 hydrogen bonds between its H and the face's O", "shortest_distances_Å": {"its H to the face's O": 1.95}, "bader_charge_of_the_bound_molecule_e": 0.94, "binding_energy_eV": {"r²SCAN+rVV10": -1.13, "rev-vdW-DF2": -0.85, "optB88-vdW": -1.13, "HSE06-D3(BJ)": -1.36, "spread": "0.51 eV (45%)"}, "vibrations": "calculated", "desorption": {"log10_prefactor_per_second_at_250_C": 16.6, "log10_rate_constant_per_second": {"r²SCAN+rVV10": [4.3, 6.7, 8.3], "rev-vdW-DF2": [7.7, 9.4, 10.5], "optB88-vdW": [4.4, 6.7, 8.3], "HSE06-D3(BJ)": [1.6, 4.5, 6.4], "spread": [6.1, 4.9, 4.1]}}}, "fastest_reaction_by_r²SCAN+rVV10_at_250_C": {"equation": "aniline → C₆H₇N(H)*, with what it took from the face in brackets", "doubts": ["Some of these results are doubtful; see the notes after them."], "sort": "a reaction in which the face's O–H bond parts", "bader_charge_of_the_gas's_atoms_at_its_end_e": 0.34, "vibrations": "calculated", "notes_on_the_results": {"doubts": ["No barrier was found on the path to its product. By r²SCAN+rVV10 at 250 °C its product mostly falls back, so its rate rests on the assumed further step, and would be higher if that is quicker."]}}, "other_reactions": [{"equation": "aniline → NHPh* + H*, by N–H scission", "doubts": ["Some of these results are doubtful; see the notes after them."], "notes_on_the_results": {"doubts": ["At 250 °C its product mostly falls back.", "The total spin changes on its way, and that crossing wasn't calculated."]}}, {"equation": "OH* + aniline → NHPh* + H₂O", "r²SCAN+rVV10": {"reaction_energy_with_the_by_product_in_the_gas_eV": -0.11}}], "notes_on_the_results": {"doubts": ["In r²SCAN+rVV10 both the bound molecule and the face have gained spin, so an electron has probably moved between them, and the binding includes that.", "The bound molecule is an ion, with a Bader charge of +0.9 e and no bond to the face.", "D3's coefficients for Mo switch near these structures, by a step of about 0.18 eV for each such atom, so HSE06-D3(BJ)'s values are less sure."]}}, "SiOCH": {"cell": "1.45 nm², 109 atoms before the gas, 1×1 k-points and 540 eV", "whole_molecule": {"held_by": "1 hydrogen bond between its N and the face's H and 1 hydrogen bond between its H and the face's O", "shortest_distances_Å": {"its N to the face's H": 1.87, "its H to the face's O": 2.24}, "bader_charge_of_the_bound_molecule_e": 0.06, "binding_energy_eV": {"r²SCAN+rVV10": -0.93, "rev-vdW-DF2": -0.91, "optB88-vdW": -1.13, "HSE06-D3(BJ)": -1.05, "ωB97M-V": -0.98, "spread": "0.22 eV (24%)"}, "vibrations": "calculated", "desorption": {"log10_prefactor_per_second_at_250_C": 17.6, "log10_rate_constant_per_second": {"r²SCAN+rVV10": [7.8, 9.7, 10.9], "rev-vdW-DF2": [8.1, 9.9, 11.1], "optB88-vdW": [5.4, 7.8, 9.3], "HSE06-D3(BJ)": [6.3, 8.5, 9.9], "ωB97M-V": [7.2, 9.2, 10.5], "spread": [2.7, 2.1, 1.8]}}}, "fastest_reaction_by_r²SCAN+rVV10_at_250_C": {"equation": "aniline → NHPh* + H*, by N–H scission, opening one of the face's Si–O bonds", "doubts": ["Some of these results are doubtful; see the notes after them."], "sort": "scission of its N–H bond", "lengths_at_its_top_Å": {"N–H, parting": 1.48, "O–Si, parting": 1.95, "H–O, forming": 1.08, "N–Si, forming": 1.84}, "bader_charge_of_the_gas's_atoms_at_its_end_e": -0.11, "vibrations": "calculated", "log10_prefactor_per_second_at_250_C": 12.2, "notes_on_the_results": {"doubts": ["By r²SCAN+rVV10 at 250 °C its product mostly falls back, so its rate rests on the assumed further step, and would be higher if that is quicker."]}}, "other_reactions": [{"equation": "OH* + aniline → NHPh* + H₂O", "r²SCAN+rVV10": {"reaction_energy_with_the_by_product_in_the_gas_eV": 0.24}}]}}, "inhibitor_layers": {"oxidised Mo": {"form": "a layer of C₆H₆N from aniline, held by N–Mo bonds, in place of some of the face's OH (aniline + OH* → C₆H₆N* + H₂O)", "doubts": ["Some of these results are doubtful; see the notes after them."], "molecules_in_the_cell": 4, "molecules_per_nm2": 2.7, "height_Å": 3.8, "bonds_to_the_face": {"N–Mo": {"for_each_molecule": 1.2, "mean_Å": 2.06}}, "hydrogen_bonds": {"its N–H to the face's O": {"for_each_molecule": 0.5, "mean_Å": 2.07}}, "share_of_the_face_hidden_from_above": 0.7, "widest_opening_from_above_Å": 3.8, "widest_opening_with_one_missing_Å": 5.6, "face's_protons_left_in_the_cell": {"O–H": 2}, "energy_of_adding_the_first_eV": {"r²SCAN+rVV10": -0.11, "rev-vdW-DF2": -0.1, "optB88-vdW": -0.19, "HSE06-D3(BJ)": -0.26, "spread": "0.16 eV (145%)"}, "loss_by_heat": {"equation": "C₆H₆N* + H* → aniline", "doubts": ["The step C₆H₆N* + H* → aniline uses up a cell's 2 remaining acidic H, so by itself it can take at most 2 of its 4 molecules, and only thins the layer.", "Some of these results are doubtful; see the notes after them."], "reaction_energy_with_the_by_product_in_the_gas_eV": {"r²SCAN+rVV10": 0.67, "rev-vdW-DF2": 0.75, "optB88-vdW": 0.93, "HSE06-D3(BJ)": 0.5, "spread": "0.43 eV (64%)"}, "vibrations": "calculated and estimated", "log10_rate_per_molecule_per_second": {"r²SCAN+rVV10": [5.3, 6.9, 8.0], "rev-vdW-DF2": [6.4, 7.8, 8.7], "optB88-vdW": [5.7, 7.2, 8.2], "HSE06-D3(BJ)": [2.5, 4.6, 6.0], "spread": [3.9, 3.2, 2.7]}, "notes_on_the_results": {"doubts": ["A constrained structure stands in for its transition state, so its rate is rough.", "D3's coefficients for Mo switch near these structures, by a step of about 0.18 eV for each such atom, so HSE06-D3(BJ)'s values are less sure."]}}, "loss_by_H₂": {"equation": "C₆H₆N* + H₂ → aniline + H*", "doubts": ["Some of these results are doubtful; see the notes after them."], "reaction_energy_with_the_by_product_in_the_gas_eV": {"r²SCAN+rVV10": 1.18, "rev-vdW-DF2": 1.18, "optB88-vdW": 1.42, "HSE06-D3(BJ)": 1.04, "spread": "0.38 eV (32%)"}, "vibrations": "calculated", "log10_rate_per_molecule_per_second": {"r²SCAN+rVV10": [-18.1, -13.9, -11.1], "rev-vdW-DF2": [-18.1, -13.9, -11.1], "optB88-vdW": [-18.3, -14.1, -11.2], "HSE06-D3(BJ)": [-20.0, -15.5, -12.4], "spread": [1.9, 1.6, 1.3]}, "notes_on_the_results": {"doubts": ["Another proposed path, which might be lower, came to nothing in DFT.", "D3's coefficients for Mo switch near these structures, by a step of about 0.18 eV for each such atom, so HSE06-D3(BJ)'s values are less sure."]}}, "notes_on_the_results": {"doubts": ["By r²SCAN+rVV10 this form wouldn't be taken up in 100 s at 100 Pa and then stay for a second, between 100 and 300 °C, so the layer may not form.", "D3's coefficients for Mo switch near these structures, by a step of about 0.18 eV for each such atom, so HSE06-D3(BJ)'s values are less sure."]}}, "SiOCH": {"form": "a layer of C₆H₆N and H from aniline, held by N–Si bonds, in which each molecule has opened one of the face's own bonds (aniline → C₆H₆N* + H*)", "doubts": ["Some of these results are doubtful; see the notes after them."], "height_Å": 5.3, "bonds_to_the_face": {"N–Si": {"for_each_molecule": 1.0, "mean_Å": 1.73}}, "hydrogen_bonds": {"the face's O–H to its N": {"for_each_molecule": 0.2, "mean_Å": 1.81}}, "share_of_the_face_hidden_from_above": 0.88, "widest_opening_from_above_Å": 2.2, "widest_opening_with_one_missing_Å": 3.1, "face's_protons_left_in_the_cell": {"O–H": 8}, "energy_of_adding_the_first_eV": {"r²SCAN+rVV10": -0.95, "rev-vdW-DF2": -0.88, "optB88-vdW": -1.04, "HSE06-D3(BJ)": -1.04, "ωB97M-V": -0.98, "spread": "0.16 eV (17%)"}, "notes_on_the_results": {"doubts": ["By r²SCAN+rVV10 this form wouldn't be taken up in 100 s at 100 Pa and then stay for a second, between 100 and 300 °C, so the layer may not form.", "Its first molecule's energy is -0.95 eV in r²SCAN+rVV10, where the separate calculation of its reactions on the clean face gave -0.54, at another site or in another pose or cell.", "The layer with a hole lies 0.5 eV above the best packing of as many molecules, and one of its face's atoms is 3.3 Å from its place on the clean face. So the hole may be more reactive than a site that was never filled."]}}}, "precursor_on_a_full_layer": {"SiOCH": "It wasn't calculated, since this layer isn't shown to stay at any of these temperatures, by any of the methods."}, "precursor_on_a_layer_with_one_molecule_missing": {"oxidised Mo": {"note": "These take the layer as given, though r²SCAN+rVV10 doesn't show it to stay at 150 or 250 or 350 °C.", "cell": "1.46 nm², with 138 atoms in the slab and its layer, 1×1 k-points and a cutoff of 540 eV", "doubts": ["Some of these results are doubtful; see the notes after them."], "whole_molecule": {"held_by": "no bond or hydrogen bond, going by distances", "shortest_distances_Å": {"its C to an inhibitor's H": 2.44}, "height_of_its_Ru_above_the_undisturbed_layer's_highest_heavy_atom_Å": -1.0, "bader_charge_of_the_bound_molecule_e": 0.09, "binding_energy_eV": {"r²SCAN+rVV10": -0.97, "rev-vdW-DF2": -0.84, "optB88-vdW": -1.25, "HSE06-D3(BJ)": -1.09, "spread": "0.41 eV (42%)"}, "vibrations": "estimated", "desorption": {"log10_prefactor_per_second_at_250_C": 18.2, "log10_rate_constant_per_second": {"r²SCAN+rVV10": [8.0, 10.0, 11.3], "rev-vdW-DF2": [9.6, 11.3, 12.4], "optB88-vdW": [4.7, 7.3, 9.0], "HSE06-D3(BJ)": [6.6, 8.8, 10.3], "spread": [4.9, 4.0, 3.4]}}}, "fastest_reaction_by_r²SCAN+rVV10_at_250_C": {"equation": "O–H* + Ru(EtCp)₂ → O–Ru(EtCp)* + EtCpH", "doubts": ["Some of these results are doubtful; see the notes after them."], "sort": "exchange of its EtCp with the face's O–H", "lengths_at_its_top_Å": {"O–H, parting": 1.46, "H–C, forming": 2.28, "Ru–O, forming": 3.2}, "reaction_energy_with_the_by_product_in_the_gas_eV": {"r²SCAN+rVV10": 1.24, "rev-vdW-DF2": 1.23, "optB88-vdW": 0.95, "HSE06-D3(BJ)": 1.48, "spread": "0.53 eV (43%)"}, "vibrations": "calculated and estimated", "log10_prefactor_per_second_at_250_C": 12.9, "notes_on_the_results": {"doubts": ["Its saddle wasn't followed down to the reactants and the products.", "In DFT its products didn't keep the equation's bonds while they lay together on the surface, so only their energy apart is given."]}}, "other_reactions": [{"equation": "[C₆H₅N]H* + Ru(EtCp)₂ → [C₆H₅N]Ru(EtCp)* + EtCpH, where the inhibitor's group is in square brackets", "doubts": ["Some of these results are doubtful; see the notes after them."], "r²SCAN+rVV10": {"reaction_energy_with_the_by_product_in_the_gas_eV": -0.23}, "notes_on_the_results": {"doubts": ["Other bonds changed too, or an inhibitor was pushed up, and the energies include that."]}}], "notes_on_the_results": {"doubts": ["D3's coefficients for Mo switch near these structures, by a step of about 0.18 eV for each such atom, so HSE06-D3(BJ)'s values are less sure."]}}, "SiOCH": "It wasn't calculated, since this layer isn't shown to stay at any of these temperatures, by any of the methods."}, "comparison": {"about": "These are calculated steps on ideal slabs, and no forecast of whether or where a film grows, even where the methods agree. A rule that we built on such steps called 22 of 50 published cases of selective deposition rightly (44%), where always saying “no selectivity” gets 25. What follows comes from the same states as the rates above. The precursor's uptake is how often an empty site gains it for at least a second. Where the bound molecule stays that long, every collision is assumed to count, less any that a calculated saddle before that state turns back. Otherwise it's the collisions times the chance of its likeliest reaction that leaves its central atom there. It has a range where a product can fall back or carry that atom off, or where the whole molecule, if it ignored its neighbours, would fill most sites but leaves within a second, as the further step that uses that state up takes a second or no time. Where r²SCAN+rVV10 has a by-product leave within that second, its calculated exit is the further step, and gives no range. By our own criterion the inhibitor stays where a lone molecule takes the layer's form within 100 s at 100 Pa, and then can't return to the gas within a second. A form that loses an H to a metal, or an acidic one to a bare metallic nitride's N or a metal's adsorbed O (whose hop to the metal is assumed), stays instead unless it's over 0.2 eV uphill in free energy, with that H adsorbed or gone as H₂ at 0.1 Pa, and always where we lack the H's energy. The layer is then taken to be complete, unless heat removes one of its molecules, or takes one over the top of a scission on a metal (other than a β hydrogen's), within a second, which may only thin it, and the precursor then has no rate. Nor has it where a form that wouldn't last crosses such a top, or loses one of two fragments other than H, sooner than it returns to the gas. Otherwise, where no form stays the surface is taken to be clean, though a few molecules may still break there, and where only another form does, whose layer wasn't calculated, the precursor has no rate. A layer is full by our own cut-off on what a further molecule gains, and a missing molecule's site is as it was before the inhibitor came. Further bonds, cross-links and reactions of a molecule's leftover ligands are left out, and only a few sorts of loss were searched. A form that has given off a by-product is assumed not to return, though on a hydroxylated oxide it might, by taking a neighbouring OH's proton.", "the_inhibitor's_fate": {"oxidised Mo": {"r²SCAN+rVV10": ["reacts too slowly to stay", "reacts too slowly to stay", "reacts too slowly to stay"], "rev-vdW-DF2": ["reacts too slowly to stay", "reacts too slowly to stay", "reacts too slowly to stay"], "optB88-vdW": ["reacts too slowly to stay", "reacts too slowly to stay", "is thinned by heat"], "HSE06-D3(BJ)": ["reacts too slowly to stay", "reacts too slowly to stay", "reacts too slowly to stay"]}, "SiOCH": {"r²SCAN+rVV10": ["doesn't stay by the paths that were found", "doesn't stay by the paths that were found", "doesn't stay"], "rev-vdW-DF2": ["doesn't stay by the paths that were found", "doesn't stay by the paths that were found", "doesn't stay"], "optB88-vdW": ["doesn't stay by the paths that were found", "doesn't stay by the paths that were found", "doesn't stay"], "HSE06-D3(BJ)": ["doesn't stay by the paths that were found", "doesn't stay by the paths that were found", "doesn't stay"], "ωB97M-V": ["doesn't stay by the paths that were found", "doesn't stay by the paths that were found", "doesn't stay"]}}, "log10_of_the_precursor's_uptake_on_oxidised Mo_over_that_on_SiOCH": {"without the inhibitor": {"r²SCAN+rVV10": ["13.5 to 22.8", "13.6 to 18.6", 10.7], "rev-vdW-DF2": ["12.2 to 22.0", 11.4, 8.9], "optB88-vdW": ["14.4 to 18.1", "11.8 to 14.7", 9.2], "HSE06-D3(BJ)": ["19.5 to 22.8", "13.1 to 18.4", 10.6], "spread": [7.3, 7.2, 1.8]}}, "at_250_C": {"the inhibitor": "By r²SCAN+rVV10, on oxidised Mo the inhibitor reacts too slowly to stay, and on SiOCH it doesn't stay by the paths that were found. On oxidised Mo the inhibitor would react in about 10^3.0 s, so a longer dose or a slightly lower barrier would leave some of it. ", "without the inhibitor": "By r²SCAN+rVV10, on oxidised Mo the precursor is taken up by reacting (O–H* + Ru(EtCp)₂ → O–Ru(EtCp)* + EtCpH), at about 10^-1 s⁻¹, or at about 10^4 s⁻¹ if the whole molecule, which is held as an ion, perhaps only one to a cell, but leaves within a second, is used up at once. On SiOCH the precursor is taken up by reacting (O–H* + Ru(EtCp)₂ → O–Ru(EtCp)* + EtCpH), at under 10^-10 s⁻¹. On SiOCH part of that reaction's way has no calculated top, so the rate may be too high. Its calculated uptake is at least tenfold faster on oxidised Mo by all 4 methods."}}, "run_times": {"about": "Measured hours of all the calculations that this pair draws on, most of which other records share. A card is a GPU.", "programs": ["dft", "dft", "PET-MAD-S 1.6.0", "simple-dftd3 1.7"], "r²SCAN+rVV10": {"core_hours": 2877.78, "card_hours": 1.58}, "rev-vdW-DF2": {"core_hours": 59.58}, "optB88-vdW": {"core_hours": 65.08}, "HSE06-D3(BJ)": {"core_hours": 294.9, "card_hours": 0.28}, "ωB97M-V": {"core_hours": 12.04, "card_hours": 0.23}, "searches, and other runs": {"core_hours": 635.75, "card_hours": 0.44}}}